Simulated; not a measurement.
{"formula": "Cu4Ag", "space_group": "Pmmn", "property": "relaxed structure and formation energy", "method": {"name": "r²SCAN", "program": "dft", "known_error": "On alloys and other crystals with few anions or none in our tests, it missed measured formation enthalpies by 0.05 eV per atom and volumes by 1.5% on average. Its competing phases and elements may have used any of our builds. Put on one zero, their energies agreed within 0.13 meV per atom in nine of ten, but about one magnetic run in fifty ended in another state."}, "notes": ["A learned potential took the relaxation's first steps, and DFT finished it. No distortion of lower symmetry was looked for, except any that an order of spins or orbitals brings, so the crystal may be unstable against one.", "The hull is built from a list of measured and predicted phases of these elements, in the same method. Most of those were relaxed by a learned potential and then loosely by DFT, which in a few left the potential's cell as it was.", "In our tests the cohesive energies of 22 transition metals missed by 0.4 eV per atom on average, and a compound carries its elements' errors in proportion.", "The states at the Fermi level are averaged over about 0.1 eV.", "A label such as Cu1 counts that element's sites, in the structure's order.", "The formation energy is relative to fcc Cu and fcc Ag."], "values": {"formation_energy_eV_per_atom": 0.054, "energy_above_hull_meV_per_atom": 54, "cohesive_energy_eV_per_atom": 3.64, "band_gap_eV": 0.0, "states_at_fermi_level_per_eV_per_atom": 0.27, "unenhanced_sommerfeld_coefficient_mJ_per_K2_per_mol_of_atoms": 0.65, "density_g_per_cm3": 9.47, "volume_Å3_per_atom": 12.7, "magnetic_order": "none", "dimensions_of_bonding": 3, "is_polar": false, "nearest_neighbours_Å": {"Cu–Cu": 2.48, "Cu–Ag": 2.68}, "neighbours": {"Cu1": "12 Cu at 2.50 to 2.71 Å [cuboctahedron]", "Cu2": "11 Cu at 2.48 to 2.71 Å and 1 Ag at 2.88 Å [cuboctahedron]", "Cu3": "7 Cu (4 at 2.48, 1 at 2.56 and 2 at 2.71 Å) and 4 Ag at 2.68 Å", "Cu4": "12 Cu at 2.50 to 2.71 Å [cuboctahedron]", "Ag": "5 Cu (4 at 2.68 and 1 at 2.88 Å) and 8 Ag (2 at 2.71, 4 at 2.89 and 2 at 3.31 Å)"}, "lowest_mixture_of_other_formulas": [{"formula": "Cu", "share_of_atoms": 0.8}, {"formula": "Ag", "share_of_atoms": 0.2}], "energy_above_that_mixture_meV_per_atom": 54}, "structure": {"origin_choice": 2, "cell": {"a": 2.706, "b": 3.312, "c": 14.164}, "sites": [["Cu", "2a", 0.25, 0.25, 0.0455], ["Cu", "2a", 0.25, 0.25, 0.2281], ["Cu", "2a", 0.25, 0.25, 0.6827], ["Cu", "2a", 0.25, 0.25, 0.8635], ["Ag", "2a", 0.25, 0.25, 0.4315]], "relaxed_in": "r²SCAN", "before_relaxation": {"source": "a calculated one from the Open Quantum Materials Database", "space_group": "Pmmn", "origin_choice": 2, "cell": {"a": 2.685, "b": 3.504, "c": 13.922}, "sites": [["Cu", "2a", 0.25, 0.25, 0.0461], ["Cu", "2a", 0.25, 0.25, 0.2302], ["Cu", "2a", 0.25, 0.25, 0.6798], ["Cu", "2a", 0.25, 0.25, 0.8624], ["Ag", "2a", 0.25, 0.25, 0.4328]]}}, "notes_on_the_results": {"notes": ["Another structure of this formula, one from OQMD in space group P4/nmm, lies 2 meV per atom below the crystal, which counts as a tie, and has nearly the same volume.", "No lower state came from starting with parallel spins."]}, "run_times": {"relaxation_and_ground_state": ["The learned potential PET-MAD, first guess at the structure, which DFT may not use (10 atoms): 12 s on 4 vCPUs (AMD EPYC).", "r²SCAN single point, 5 runs (10 atoms): from 24 s (252 k-points, spin-polarised, light settings) to 49 s (702 k-points) on 4 vCPUs (Intel Xeon), summing to 2.7 min.", "r²SCAN relaxation, 2 runs (10 atoms): 15 s (288 k-points, 7 steps) and 25 s (702 k-points, 5 steps) on 16 vCPUs (Intel Xeon).", "r²SCAN single point with band energies (10 atoms, 352 k-points, bands at 334 k-points): 17 s on 16 vCPUs (Intel Xeon).", "Together these used 27 vCPU-minutes."]}}